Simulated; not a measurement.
{"material": "Fm-3m PrH₂(110) on P6/mmm HfB₂(10-11)", "family": "joints between two conductors", "design": {"substrate": "HfB2", "film": "PrH2", "fit": 1}, "method": "One abrupt interface between two stoichiometric slabs in vacuum, at 0 K, with the film strained to the substrate. Indices are on the axes of each space group's standard setting. Each crystal was relaxed beforehand in r²SCAN+rVV10 in VASP. The learned potential PET-MAD ranked its faces and endings, and with D3 chose the arrangement, and but for magnetic metals and some other magnets set the film's thinning and inner displacements and each slab's far face, which DFT holds as they are. r²SCAN+rVV10 in our DFT code (PAW, 480 eV, dipole correction) relaxed up to 6 Å on each side of the interface, and the same atoms of each slab alone, for up to three pairs of endings. The values are those of the pair with the highest work of separation less the cost of its two cuts, which is the potential's less what the bare slabs gain in DFT.", "check_against_measurements": {"summary": "The works were compared with published values for 30 pairs. The 6 pairs of solid elements, whose values rest on estimated surface energies, were 0.27 J/m² off (root mean square), but the 24 of a metal on a carbide, nitride or boride, mostly measured as liquid drops and then raised by 28% (the median by which the solid metals' calculated surface energies exceed their liquids' measured surface tensions), were 1.3 J/m² too high on average, and their differences hardly beat predicting none (1.15 against 1.26 J/m²). The work functions of 41 faces, nearly all of elements, were 0.31 eV off, and 0.11 eV too low on average. Works between other compounds, and the distance, are unchecked. About a fifth of the library was added after this comparison: most of its magnets, ordered alloys and semimetals, every crystal of over 24 atoms, and those with Pr, Nd or a noble gas.", "properties": {"work of separation": {"bar": "missed, with an error in a change of 1.18 J/m², against a bar of 0.45 and 1.44 for predicting no change", "least_change_taken_as_resolved": "1.45 J/m²"}, "contact potential": {"bar": "missed, with an error in a change of 0.41 eV, against a bar of 0.30 and 0.82 for predicting no change", "least_change_taken_as_resolved": "0.45 eV"}}}, "warnings": ["The 4f electrons of Pr are held in the core, as for a trivalent atom, by pslibrary's PAW files with an added f projector that was set by agreement with VASP.", "Nothing tests whether the two crystals would react, or whether this interface could be grown. Other faces, endings or oxygen contents can give very different values."], "caution": "Some of these results are doubtful; see the notes after them.", "substrate": {"formula": "HfB2", "space_group": "P6/mmm", "lattice_lengths_A": [3.133, 3.133, 3.475], "face": "(10-11)", "cells_in_the_ending": 1, "outer_planes_before_relaxing": "B, Hf at 0.4 Å, B at 0.7 Å, B at 2.1 Å", "bare_work_function_eV": 4.37}, "film": {"formula": "PrH2", "space_group": "Fm-3m", "lattice_lengths_A": [5.542, 5.542, 5.542], "face": "(110)", "cells_in_the_ending": 1, "outer_planes_before_relaxing": "PrH₂, PrH₂ at 2.0 Å", "note": "The lattice lengths are the unstrained crystal's, and the bare levels the strained film's.", "bare_work_function_eV": 1.81}, "fit": "4 cells of PrH₂(110) on 6 of HfB₂(10-11), with [1-11] along [2-1-1-3], in 82.9 Å² and 180 atoms; the film is strained by −2.1% and −2.6% in the plane and +1.3% along its normal", "values": {"work_of_separation_J_per_m2": 1.64, "shortest_distance_across_A": 2.14, "contact_potential_eV": -2.57}, "standard_errors": {}, "definitions": {"work_of_separation_J_per_m2": "The energy to part the interface into two relaxed slabs, with the film still strained.", "shortest_distance_across_A": "The shortest distance between an atom of the substrate and one of the film.", "contact_potential_eV": "The film's work function less the substrate's, on the bare faces that join."}, "search": ["the learned potential PET-MAD, with D3's dispersion, relaxed 32 placings, and has a work of separation of 2.04 J/m² for this one", "HfB₂ ends, before relaxing and in one cell of its face, in B, Hf at 0.4 Å, B at 0.7 Å, B at 2.1 Å", "PrH₂ ends, before relaxing and in one cell of its face, in PrH₂, PrH₂ at 2.0 Å", "the potential has no spin, and was given La in place of Pr"], "other_endings": [], "bonding": "shortest distance across 2.14 Å (H–Hf, the film's atom first); contacts within 1.17 times their covalent radii and 0.7 Å of both atoms' shortest: H–Hf 3.6 per nm² at 2.14–2.20 Å, Pr–B 13.3 per nm² at 2.59–3.33 Å, Pr–Hf 2.4 per nm² at 2.98–3.00 Å", "structure": {"cell_A": [[-3.133, -8.818, 0.0], [9.398, 0.0, 0.0], [0.0, 0.0, 38.4]], "symbols": "B Hf B B Hf B B Hf B B Hf B B Hf B B Hf B B Hf B B Hf B B Hf B B Hf B B Hf B B Hf B B Hf B B Hf B B Hf B B Hf B B Hf B B Hf B B Hf B B Hf B B Hf B B Hf B B Hf B B Hf B B Hf B B Hf B B Hf B B Hf B B Hf B B Hf B B Hf B B Hf B B Hf B B Hf B B Hf B B Hf B Pr H H Pr H H Pr H H Pr H H Pr H H Pr H H Pr H H Pr H H Pr H H Pr H H Pr H H Pr H H Pr H H Pr H H Pr H H Pr H H Pr H H Pr H H Pr H H Pr H H Pr H H Pr H H Pr H H Pr H H", "substrate_atoms": 108, "positions_from_the_learned_potential_A": [[7.83, -2.13, 7.3], [0.0, -3.98, 7.56], [0.0, -1.51, 7.78], [0.0, -0.36, 9.31], [7.83, -2.28, 9.7], [-0.0, -4.2, 10.0], [0.0, -3.08, 11.45], [-0.0, -0.59, 11.8], [7.83, -2.53, 12.15], [7.83, -1.41, 13.57], [-0.0, -3.34, 13.93], [-0.0, -0.86, 14.28], [7.83, -4.15, 15.72], [7.83, -1.67, 16.07], [-0.0, -3.59, 16.42], [0.0, -2.44, 17.92], [-1.52, -4.38, 18.23], [7.83, -1.84, 18.48], [1.57, -2.13, 7.3], [3.13, -3.98, 7.56], [3.13, -1.51, 7.78], [3.13, -0.36, 9.31], [1.57, -2.28, 9.7], [3.13, -4.2, 10.0], [3.13, -3.08, 11.45], [3.13, -0.59, 11.8], [1.57, -2.53, 12.15], [1.57, -1.41, 13.57], [3.13, -3.34, 13.92], [3.13, -0.86, 14.27], [1.56, -4.15, 15.71], [1.55, -1.66, 16.04], [3.12, -3.58, 16.38], [3.12, -2.46, 17.88], [1.56, -4.35, 18.15], [1.59, -1.85, 18.49], [6.27, -6.54, 7.3], [-1.57, -8.39, 7.56], [-1.56, -5.92, 7.78], [-1.57, -4.77, 9.31], [6.27, -6.69, 9.7], [-1.57, -8.6, 10.0], [-1.57, -7.49, 11.45], [-1.57, -5.0, 11.8], [6.27, -6.93, 12.15], [6.27, -5.82, 13.57], [-1.57, -7.75, 13.92], [-1.56, -5.27, 14.28], [6.26, -8.56, 15.73], [6.27, -6.07, 16.04], [-1.59, -7.98, 16.4], [-1.56, -6.86, 18.0], [-3.11, -8.75, 18.25], [6.25, -6.19, 18.48], [4.7, -2.13, 7.3], [6.27, -3.98, 7.56], [6.27, -1.51, 7.78], [6.27, -0.36, 9.31], [4.7, -2.28, 9.7], [6.26, -4.2, 10.0], [6.27, -3.08, 11.45], [6.27, -0.59, 11.8], [4.7, -2.53, 12.15], [4.7, -1.41, 13.57], [6.27, -3.34, 13.93], [6.27, -0.86, 14.28], [4.7, -4.15, 15.7], [4.71, -1.67, 16.03], [6.27, -3.59, 16.42], [6.25, -2.47, 17.99], [4.66, -4.36, 18.1], [4.66, -1.87, 18.47], [0.0, -6.54, 7.3], [1.57, -8.39, 7.56], [1.57, -5.92, 7.78], [1.57, -4.77, 9.31], [-0.0, -6.69, 9.7], [1.57, -8.6, 10.0], [1.57, -7.49, 11.45], [1.57, -5.0, 11.8], [0.0, -6.93, 12.15], [-0.0, -5.82, 13.57], [1.57, -7.75, 13.92], [1.56, -5.27, 14.27], [-0.0, -8.56, 15.67], [0.0, -6.08, 16.06], [1.59, -8.0, 16.39], [1.58, -6.87, 17.91], [0.01, -8.79, 18.0], [0.04, -6.31, 18.5], [3.13, -6.54, 7.3], [4.7, -8.39, 7.56], [4.7, -5.92, 7.78], [4.7, -4.77, 9.31], [3.13, -6.69, 9.7], [4.7, -8.6, 10.0], [4.7, -7.49, 11.45], [4.7, -5.0, 11.8], [3.13, -6.93, 12.15], [3.13, -5.82, 13.57], [4.7, -7.76, 13.93], [4.7, -5.27, 14.27], [3.14, -8.57, 15.73], [3.13, -6.08, 16.02], [4.7, -8.0, 16.44], [4.7, -6.87, 17.94], [3.09, -8.79, 18.29], [3.13, -6.22, 18.34], [2.95, -3.04, 30.85], [5.29, -3.04, 31.09], [0.61, -3.04, 31.1], [-0.18, -1.94, 29.02], [2.19, -1.98, 28.99], [3.71, -4.1, 28.99], [2.95, -3.04, 26.95], [2.2, -5.3, 26.96], [3.7, -0.79, 26.96], [-0.2, -1.96, 24.95], [2.17, -1.96, 24.95], [3.7, -4.08, 24.9], [2.91, -3.0, 22.92], [2.17, -5.23, 22.94], [0.54, -3.11, 22.95], [-0.11, -2.14, 20.79], [1.59, -1.15, 22.17], [3.65, -4.08, 20.86], [-0.18, -5.24, 30.85], [2.16, -5.25, 31.09], [6.87, -5.25, 31.1], [6.08, -4.14, 29.02], [-0.94, -4.18, 28.99], [0.58, -6.31, 28.99], [-0.18, -5.25, 26.95], [-0.94, -7.5, 26.96], [0.57, -2.99, 26.96], [6.08, -4.15, 24.94], [-0.94, -4.22, 24.89], [0.58, -6.3, 24.91], [-0.19, -5.33, 22.9], [-0.98, -7.55, 22.83], [6.83, -5.21, 22.88], [6.0, -4.0, 20.94], [-1.14, -4.26, 20.33], [1.13, -7.17, 22.14], [6.08, -0.83, 30.85], [8.42, -0.84, 31.09], [3.74, -0.84, 31.1], [-0.18, -8.55, 29.02], [2.19, -8.59, 28.99], [6.84, -1.9, 28.99], [6.09, -0.84, 26.95], [5.33, -3.09, 26.96], [3.7, -7.4, 26.96], [-0.18, -8.55, 24.95], [2.18, -8.57, 24.93], [6.82, -1.88, 24.88], [6.08, -0.77, 22.88], [5.27, -3.01, 22.99], [3.74, -0.78, 22.86], [-0.19, -8.6, 20.85], [2.54, -8.61, 20.39], [7.07, -2.05, 21.35], [6.08, -7.45, 30.85], [-0.97, -7.45, 31.09], [3.74, -7.45, 31.1], [2.95, -6.35, 29.02], [5.32, -6.39, 28.99], [-2.56, -8.51, 28.99], [6.09, -7.45, 26.95], [8.46, -0.89, 26.96], [6.84, -5.2, 26.96], [2.96, -6.33, 24.96], [5.35, -6.41, 24.86], [-2.57, -8.53, 24.91], [6.1, -7.5, 22.83], [8.46, -0.91, 22.87], [3.74, -7.39, 22.92], [2.91, -6.3, 20.87], [5.1, -6.06, 21.44], [-2.76, -8.6, 20.4]], "relaxed_positions_A": [[7.83, -2.13, 7.3], [0.0, -3.98, 7.56], [0.0, -1.51, 7.78], [0.0, -0.36, 9.31], [7.83, -2.28, 9.7], [-0.0, -4.2, 10.0], [0.0, -3.08, 11.45], [0.0, -0.59, 11.8], [7.83, -2.53, 12.15], [7.83, -1.41, 13.57], [-0.0, -3.34, 13.94], [-0.0, -0.85, 14.28], [7.83, -4.15, 15.75], [7.83, -1.66, 16.07], [-0.01, -3.58, 16.46], [-0.01, -2.44, 17.95], [-1.55, -4.39, 18.3], [7.82, -1.84, 18.43], [1.57, -2.13, 7.3], [3.13, -3.98, 7.56], [3.13, -1.51, 7.78], [3.13, -0.36, 9.31], [1.57, -2.28, 9.7], [3.13, -4.2, 10.0], [3.13, -3.08, 11.45], [3.13, -0.59, 11.8], [1.57, -2.53, 12.15], [1.57, -1.41, 13.57], [3.13, -3.34, 13.93], [3.14, -0.85, 14.28], [1.56, -4.15, 15.73], [1.56, -1.65, 16.06], [3.12, -3.56, 16.4], [3.12, -2.45, 17.92], [1.58, -4.34, 18.17], [1.56, -1.81, 18.49], [6.27, -6.54, 7.3], [-1.57, -8.39, 7.56], [-1.56, -5.92, 7.78], [-1.57, -4.77, 9.31], [6.27, -6.69, 9.7], [-1.57, -8.6, 10.0], [-1.57, -7.49, 11.45], [-1.57, -5.0, 11.8], [6.27, -6.93, 12.15], [6.27, -5.82, 13.57], [-1.56, -7.74, 13.94], [-1.56, -5.26, 14.29], [6.26, -8.55, 15.73], [6.28, -6.07, 16.07], [-1.57, -7.98, 16.44], [-1.55, -6.88, 18.04], [-3.14, -8.75, 18.21], [6.25, -6.23, 18.51], [4.7, -2.13, 7.3], [6.27, -3.98, 7.56], [6.27, -1.51, 7.78], [6.27, -0.36, 9.31], [4.7, -2.28, 9.7], [6.26, -4.2, 10.0], [6.27, -3.08, 11.45], [6.27, -0.59, 11.8], [4.7, -2.53, 12.15], [4.7, -1.41, 13.57], [6.27, -3.34, 13.93], [6.27, -0.85, 14.29], [4.7, -4.14, 15.7], [4.7, -1.66, 16.07], [6.27, -3.58, 16.44], [6.24, -2.49, 17.98], [4.66, -4.4, 18.06], [4.66, -1.92, 18.52], [0.0, -6.54, 7.3], [1.57, -8.39, 7.56], [1.57, -5.92, 7.78], [1.57, -4.77, 9.31], [-0.0, -6.69, 9.7], [1.57, -8.6, 10.0], [1.57, -7.49, 11.45], [1.57, -5.0, 11.8], [0.0, -6.93, 12.15], [0.0, -5.82, 13.57], [1.57, -7.75, 13.94], [1.56, -5.26, 14.28], [0.01, -8.55, 15.72], [0.0, -6.07, 16.1], [1.6, -8.0, 16.45], [1.59, -6.86, 17.92], [0.03, -8.79, 18.1], [0.06, -6.32, 18.59], [3.13, -6.54, 7.3], [4.7, -8.39, 7.56], [4.7, -5.92, 7.78], [4.7, -4.77, 9.31], [3.13, -6.69, 9.7], [4.7, -8.6, 10.0], [4.7, -7.49, 11.45], [4.7, -5.0, 11.8], [3.13, -6.93, 12.15], [3.13, -5.82, 13.57], [4.7, -7.75, 13.93], [4.7, -5.26, 14.27], [3.14, -8.56, 15.75], [3.13, -6.07, 16.03], [4.7, -8.0, 16.45], [4.71, -6.86, 17.91], [3.12, -8.81, 18.36], [3.15, -6.23, 18.38], [2.39, -2.92, 30.64], [4.73, -2.93, 30.88], [0.05, -2.93, 30.89], [-0.74, -1.82, 28.8], [1.63, -1.86, 28.78], [3.15, -3.99, 28.78], [2.39, -2.93, 26.74], [1.64, -5.18, 26.75], [3.14, -0.67, 26.75], [-0.76, -1.82, 24.76], [1.6, -1.84, 24.82], [3.2, -4.03, 24.83], [2.4, -2.95, 22.89], [1.6, -5.13, 22.84], [0.05, -3.02, 22.87], [-0.56, -2.03, 20.8], [1.66, -1.73, 21.16], [3.12, -4.08, 20.96], [-0.74, -5.13, 30.64], [1.6, -5.13, 30.88], [6.31, -5.13, 30.89], [5.52, -4.03, 28.8], [-1.5, -4.07, 28.78], [0.02, -6.19, 28.78], [-0.74, -5.13, 26.74], [-1.5, -7.39, 26.75], [0.01, -2.88, 26.75], [5.54, -4.02, 24.78], [-1.49, -4.08, 24.74], [0.03, -6.21, 24.77], [-0.75, -5.18, 22.82], [-1.64, -7.34, 22.78], [6.31, -5.13, 22.8], [5.55, -3.95, 20.89], [-1.53, -4.2, 20.49], [0.68, -7.29, 22.22], [5.52, -0.72, 30.64], [7.86, -0.72, 30.88], [3.18, -0.72, 30.89], [-0.74, -8.44, 28.8], [1.63, -8.48, 28.78], [6.28, -1.78, 28.78], [5.52, -0.72, 26.74], [4.77, -2.98, 26.75], [3.14, -7.29, 26.75], [-0.77, -8.45, 24.77], [1.61, -8.47, 24.76], [6.27, -1.75, 24.71], [5.56, -0.69, 22.66], [4.73, -2.87, 22.83], [3.18, -0.72, 22.75], [-0.95, -8.42, 20.89], [3.14, -8.44, 20.47], [6.57, -2.0, 21.23], [5.52, -7.33, 30.64], [-1.54, -7.33, 30.88], [3.18, -7.34, 30.89], [2.39, -6.23, 28.8], [4.76, -6.27, 28.78], [-3.12, -8.4, 28.78], [5.52, -7.34, 26.74], [7.9, -0.77, 26.75], [6.28, -5.08, 26.75], [2.41, -6.23, 24.82], [4.77, -6.27, 24.75], [-3.12, -8.42, 24.78], [5.47, -7.34, 22.77], [7.93, -0.76, 22.74], [3.14, -7.28, 22.82], [2.35, -6.26, 20.84], [4.59, -6.06, 21.16], [-3.2, -8.56, 20.38]], "largest_force_eV_per_A": 0.068}, "notes_on_the_results": {"warnings": ["The joined cell has rearranged, moving an atom of H in PrH₂ by 1.9 Å, and another search could end elsewhere."]}, "run_times": ["structure search with the learned potential PET-MAD and D3 (180 atoms): 572 s on 16 vCPUs (AMD EPYC).", "r²SCAN+rVV10 relaxation of a slab in our DFT code, 4 runs (72 to 180 atoms): 62 to 1,015 s each on 16 vCPUs (AMD EPYC, Intel Xeon).", "r²SCAN+rVV10 single point of a slab in our DFT code, 3 runs (72 to 180 atoms): 27 to 317 s each on 16 vCPUs (AMD EPYC, Intel Xeon)."]}